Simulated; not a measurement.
{"property": "core-level binding energies and their shifts (XPS)", "surface": "hydroxylated α-Al₂O₃(0001), with 15.3 bridging OH per nm²", "species": "What this step leaves on the surface.", "step": "Co-reactant's ligand exchange, on hydroxylated α-Al₂O₃(0001), with 15.3 bridging OH per nm²: first WCl₅ binds at O–H and loses Cl as HCl; and in this step H₂O replaces the grafted group's Cl with OH, releasing HCl", "equation": "O–WCl₄* + H₂O → O–WCl₃(OH)* + HCl", "notation": "A star marks what is bound to the surface. The atoms before a grafted atom count the surface's hydrogens that its ligands have taken, and it may be bonded to more.", "molecules": ["WCl₅, tungsten pentachloride", "H₂O, water", "HCl, hydrogen chloride"], "structure_from": "r²SCAN+rVV10 in our DFT code relaxed it, after a search with a learned potential. In that functional the step's energy is +0.03 eV, where a negative one is downhill. That doesn't show that the step occurs, and the product may have lower forms.", "series": ["Core levels after a step on several surfaces: first WCl₅ binds at X–H and loses Cl as HCl; and in this step H₂O replaces the grafted group's Cl with OH, releasing HCl, changing the surface", "Core levels after a step on hydroxylated α-Al₂O₃(0001), with 15.3 bridging OH per nm²: first MCl₅ binds at O–H and loses Cl as HCl; and in this step H₂O replaces the grafted group's Cl with OH, releasing HCl, changing the central atom M"], "slab": "The slab was cut from the bulk crystal, with 4 Al–O₃–Al layers, of which the lowest is held. Each outer Al was replaced by three H. Its back is bare and relaxed. Here its cell has 49 Al, 85 O, 21 H, W and 3 Cl in all, on 1.37 nm², which makes 0.73 of the added species per nm².", "definition": "A binding energy is the energy that takes one electron out of that atom's core shell, with the other electrons relaxed and the nuclei held, as in the main line of an X-ray photoelectron spectrum (XPS). It counts from the clean face's vacuum level, with the substrate's own lines held where they are on the clean face, as spectra are aligned in practice. A measured spectrum counts from the sample's Fermi level, and so lies several eV lower, so it's the distances between the lines here, the substrate's included, that compare with one. A shift is this line less the other, so that a positive one is a higher binding energy. Its initial-state part is the change in the depth of the shell's Kohn–Sham level without a hole, and its final-state part is the rest, which is negative where the hole is better screened. Satellites, multiplets and vibrations are left out.", "method": "Plane-wave PAW DFT in VASP 6.6.1, in r²SCAN, HSE06 and PBEsol, all on that one structure, with a cutoff of 450 eV, real-space projectors, Gaussian smearing of 0.05 eV, the Γ point, and the Coulomb kernel cut off across the vacuum. The PAW files are Al_GW, O, H, W_sv_GW and Cl_GW. Each energy is the difference of two self-consistent total energies, with and without the hole (ΔSCF). The hole is spherical and has no spin, and the rest of the core is frozen. The runs are spin-polarised, with the total moment held at 1 μB. The electron leaves the slab. Our own classical correction turns the thin slab, with a hole in every cell, into a thick solid with one hole. It treats the hole as a charge in a layered dielectric (after Komsa and Pasquarello, Phys. Rev. Lett. 110, 095505, 2013), whose permittivity is the slab's own answer to a field in r²SCAN. With a hole the bands' fillings are held, with few or no empty bands, so VASP's warnings of too few bands and of their order are expected. The energy is minimised until a step gains under 3 meV, or for at most 21 steps (twice, if those still gain over 30), in PBEsol from the ground state's orbitals, and then in each other functional from the last one's. That aims at the state which grows out of the ground state, though where the hole pulls an empty level down, electrons can drift into it. Charges are Bader's, from critic2, and count the hole's own. They're only a rough guide to a shift, since a hole makes its atom's basin swell, and the border between two atoms of one element moves easily. So a species' gain of Bader electrons overstates what the hole draws from the slab, most of all where its atom is bonded to the surface. A bond here is a distance within about 0.4 Å of the sum of two covalent radii.", "scale": "The calculation gives only differences, so each functional is made to match one measured line of each element, which no shift depends on: W 4f7/2 at 31.4 eV from the Fermi level in tungsten (as given by the X-Ray Data Booklet), with HSE06 made to match r²SCAN on a smaller cell of it; Cl 2p3/2 at 207.39 eV in HCl gas (as given by Beach, 1985); O 1s at 539.9 eV in H2O gas (as given by Ozaki et al., 2016); Al 2p3/2 at 72.7 eV from the Fermi level in aluminium (as given by Preobrajenski et al., 2021), with HSE06 made to match r²SCAN on AlCl3 gas instead. ", "known_errors": "Our lab check was on OH, water and small molecules on oxides, half of them on TiO₂. r²SCAN missed 14 measured shifts between two lines of one element in one sample by 0.30 eV on average, or 11% of their mean size (HSE06 by 0.31 eV and PBEsol by 0.29 eV), and by 1.1 at most, and had the right sign in 14 of the 14 of 0.2 eV or more. It missed 4 distances between lines of unlike elements by 0.34 eV on average, or 0.16% (HSE06 by 0.26 eV and PBEsol by 0.53 eV), and by 0.5 at most. That met our own marks. It had no case like this one, with such a species on this sort of substrate, so these values' errors may be larger. A transition metal's own line in a compound is less sure: r²SCAN missed 6 measured shifts of Ti, Cr, Fe and Co between gases by 0.45 eV on average, or 18% (HSE06 by 0.30 eV). The scale of W and Al is set in a metallic crystal, and carries over to other materials less well. On such scales r²SCAN's binding energies of gases were off from measurements by -0.1 to +0.1 eV for Sn, -1.2 to -0.3 eV for Ti, -1.1 to -0.3 eV for Cr, +0.3 to +0.4 eV for Fe and +0.2 to +0.9 eV for Co (at most 0.3%), and no other element was tested. A distance between such a line and another element's has that error too, and shifts between like compounds should be surer. On the molecules by which we chose the PAW files, r²SCAN's shifts differed on average from those of all-electron PySCF, whose whole core relaxes, by 0.07 eV for W (1%; 4 molecules; 0.03 eV in the final-state part alone), 0.09 eV for Cl (3%; 7 molecules; 0.03 eV in the final-state part alone), 0.03 eV for O (2%; 8 molecules; 0.05 eV in the final-state part alone) and 0.15 eV for Al (6%; 6 molecules; 0.09 eV in the final-state part alone). In tests on a few insulators and semiconductors, a line moved by 0.03 eV on average and 0.16 at most with the holes twice as far apart, at the same coverage (21 holes, in PBEsol); by 0.03 eV on average and 0.10 at most with a thicker slab (9 holes, in PBEsol); by 0.01 eV on average and 0.08 at most with a finer k-mesh (15 holes, in PBEsol); by 0.03 eV on average and 0.13 at most with a cutoff of 600 eV and exact projectors (9 holes, in r²SCAN). Between our thin slabs of one compound, the distance of the substrate's own lines from each other varies by up to about 0.4 eV (0.7 in SrTiO₃). No shift of a surface species from a free molecule was checked against measurements, and such a one also has the error of the face's vacuum level. The lines are for this coverage, and include the field of the species in the other cells. In three PBEsol tests outside metals, a quarter of the coverage moved a line by 0.14 to 0.37 eV, or 14 to 27% of the species' change to the vacuum level. A line also depends on its structure: bonds 0.02 Å shorter moved one molecule's Hf 4f by 0.22 eV.", "substrate": {"about": "Its own lines are of a hole on one atom near the clean slab's middle, which is only 4 Å under its outermost atoms, moved by their initial-state shifts to the mean of that element's atoms there.", "binding_energy_eV": {"Al 2p3/2": {"r²SCAN": 77.52, "HSE06": 77.42, "PBEsol": 77.28}, "O 1s": {"r²SCAN": 534.24, "HSE06": 534.16, "PBEsol": 534.34}}, "standard_deviation_of_those_atoms'_levels_in_r²SCAN_eV": {"Al": 0.13, "O": 0.04}, "electronic_permittivity_in_the_slab's_middle_in_r²SCAN": 3.1, "change_of_the_vacuum_level_from_the_clean_face's_in_r²SCAN_eV": 1.7}, "lines": [{"line": "W 4f7/2", "atom": "W1", "which_is": "W in Cl3HOW, bonded to O and 3 Cl, and to 3 O of the surface", "atoms_like_it_with_itself": 1, "bond_lengths_ang": {"O": [1.91], "Cl": [2.39, 2.42, 2.45], "surface O": [1.89, 2.26, 2.26]}, "height_over_the_clean_face's_outermost_heavy_atom_ang": 1.6, "doubt": "The atom has a moment, so its measured line is split by the hole's spin, and this is only about the mean of those parts.", "binding_energy_eV": {"r²SCAN": 38.81, "HSE06": 39.09, "PBEsol": 38.37}, "shifts": [{"from": "free WF6's W bonded to 6 F", "eV": {"r²SCAN": -7.06, "HSE06": -7.35, "PBEsol": -6.81}, "initial-state_part_in_r²SCAN_eV": -4.92, "final-state_part_in_r²SCAN_eV": -2.14}], "in_r²SCAN": {"bader_charge_without_and_with_the_hole_e": [2.53, 2.32], "species'_gain_of_bader_electrons_with_the_hole": 0.46, "moment_without_and_with_the_hole_muB": [0.85, 0.76], "correction_for_the_hole's_images_already_included_eV": 2.39}}, {"line": "Cl 2p3/2", "atom": "Cl2", "which_is": "Cl in Cl3HOW, bonded to W", "atoms_like_it_with_itself": 3, "bond_lengths_ang": {"W": [2.39]}, "height_over_the_clean_face's_outermost_heavy_atom_ang": 2.7, "binding_energy_eV": {"r²SCAN": 202.14, "HSE06": 202.17, "PBEsol": 202.2}, "shifts": [{"from": "free HCl's Cl bonded to H", "eV": {"r²SCAN": -5.25, "HSE06": -5.22, "PBEsol": -5.19}, "initial-state_part_in_r²SCAN_eV": -2.57, "final-state_part_in_r²SCAN_eV": -2.68}], "in_r²SCAN": {"bader_charge_without_and_with_the_hole_e": [-0.55, 0.07], "species'_gain_of_bader_electrons_with_the_hole": 0.23, "range_of_the_like_atoms'_initial-state_shifts_from_this_one_eV": [-0.13, 0.06], "correction_for_the_hole's_images_already_included_eV": 2.48}}, {"line": "O 1s", "atom": "O3", "which_is": "O in Cl3HOW, bonded to H and W", "atoms_like_it_with_itself": 1, "bond_lengths_ang": {"H": [0.97], "W": [1.91]}, "hydrogen_bonds": ["accepted from O, 2.01 Å from the H"], "height_over_the_clean_face's_outermost_heavy_atom_ang": 2.3, "binding_energy_eV": {"r²SCAN": 535.52, "HSE06": 535.52, "PBEsol": 535.56}, "shifts": [{"from": "the substrate's own line", "eV": {"r²SCAN": 1.28, "HSE06": 1.36, "PBEsol": 1.22}, "initial-state_part_in_r²SCAN_eV": 1.38, "final-state_part_in_r²SCAN_eV": -0.1}, {"from": "free H2O's O bonded to 2 H", "eV": {"r²SCAN": -4.38, "HSE06": -4.38, "PBEsol": -4.34}, "initial-state_part_in_r²SCAN_eV": -0.94, "final-state_part_in_r²SCAN_eV": -3.44}], "in_r²SCAN": {"bader_charge_without_and_with_the_hole_e": [-1.13, -0.76], "species'_gain_of_bader_electrons_with_the_hole": 0.24, "correction_for_the_hole's_images_already_included_eV": 2.45}}, {"line": "O 1s", "atom": "O4", "which_is": "surface O bonded to H and 2 Al, and to W of the species", "atoms_like_it_with_itself": 2, "bond_lengths_ang": {"H": [0.98], "Al": [1.88, 2.0], "species W": [2.26]}, "hydrogen_bonds": ["donated to O, 2.06 Å from the H", "donated to O, 1.97 Å from the H"], "height_over_the_clean_face's_outermost_heavy_atom_ang": -0.1, "binding_energy_eV": {"r²SCAN": 535.91, "HSE06": 535.88, "PBEsol": 535.91}, "shifts": [{"from": "the substrate's own line", "eV": {"r²SCAN": 1.67, "HSE06": 1.72, "PBEsol": 1.57}, "initial-state_part_in_r²SCAN_eV": 1.48, "final-state_part_in_r²SCAN_eV": 0.19}], "in_r²SCAN": {"bader_charge_without_and_with_the_hole_e": [-1.46, -0.97], "range_of_the_like_atoms'_initial-state_shifts_from_this_one_eV": [0.0, 0.14], "correction_for_the_hole's_images_already_included_eV": 2.25}}, {"line": "O 1s", "atom": "O5", "which_is": "surface O bonded to 2 Al, and to W of the species", "atoms_like_it_with_itself": 1, "bond_lengths_ang": {"Al": [1.86, 1.97], "species W": [1.89]}, "hydrogen_bonds": ["accepted from O, 2.23 Å from the H"], "height_over_the_clean_face's_outermost_heavy_atom_ang": 0.0, "binding_energy_eV": {"r²SCAN": 534.52, "HSE06": 534.48, "PBEsol": 534.63}, "shifts": [{"from": "the substrate's own line", "eV": {"r²SCAN": 0.28, "HSE06": 0.33, "PBEsol": 0.29}, "initial-state_part_in_r²SCAN_eV": 0.8, "final-state_part_in_r²SCAN_eV": -0.52}], "in_r²SCAN": {"bader_charge_without_and_with_the_hole_e": [-1.33, -0.83], "correction_for_the_hole's_images_already_included_eV": 2.29}}], "agreement_of_the_functionals": {"shifts_whose_sign_they_agree_on": 6, "shifts_whose_sign_they_disagree_on": 0, "their_mean_span": "0.17 eV, or 5% of the shifts' mean size"}, "clean_face's_top_atoms'_binding_energies_in_r²SCAN_eV": ["O bonded to H and 2 Al, 0.0 Å deep: 535.89", "O bonded to 4 Al, 2.2 Å deep: 534.48"], "structure": {"about": "In Å, with z along the outward normal. The atoms with lines are numbered, and the rest of the species and the slab's nearest atoms follow.", "cell_ang": [[12.576, 0.0, 0.0], [-6.288, 10.891, 0.0], [0.0, 0.0, 20.0]], "atoms": ["W1 0.00 0.00 0.00", "Cl2 -1.60 -1.33 1.17", "O3 1.37 1.09 0.77", "O4 1.37 -0.78 -1.62", "O5 -0.19 1.05 -1.57", "Cl -1.34 1.72 1.04", "Cl 1.40 -1.74 0.99", "H 1.00 1.94 1.06", "H 2.16 -0.18 -1.63", "Al 0.88 2.28 -2.46", "Al 1.78 -2.39 -2.50", "Al 0.00 -0.29 -2.99", "H 2.53 1.77 -0.73", "H -2.40 1.35 -1.54", "O -1.05 -1.19 -1.62", "H -1.83 3.29 -0.71", "H -0.71 -2.10 -1.56", "H 0.84 -3.53 -0.68", "O 0.40 -1.92 -3.75", "O 1.18 0.84 -3.78", "O 2.89 -1.43 -3.72", "H 3.33 -2.58 -0.68", "H -3.44 -2.12 -0.67", "O 2.43 1.77 -1.69", "O -0.49 2.73 -3.72", "O 0.55 -3.41 -1.60", "O -1.60 0.12 -3.76", "O 3.27 -2.83 -1.60", "O 0.46 3.77 -1.56", "O 4.21 -0.39 -1.60", "O -3.10 0.69 -1.61", "O -2.07 3.36 -1.64"]}, "run_times": ["the ground state of a slab in VASP, in PBEsol and then r²SCAN and then HSE06, with its answer to a field (159 atoms): 3,536 s on 16 vCPUs (AMD EPYC).", "a core hole of a slab in VASP, in PBEsol and then r²SCAN and then HSE06, 5 runs (159 atoms): 1,627 to 2,452 s each on 16 vCPUs (AMD EPYC, Intel Xeon)."]}